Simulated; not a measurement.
{"formula": "Ti2Ir2Au", "space_group": "P4/mbm", "property": "Mössbauer parameters", "of": {"nucleus": "197Au"}, "method": {"name": "r²SCAN", "program": "dft", "known_error": "Those of linear gold(I) were 11 to 38% too small, and those of square-planar gold(III) up to 1.9 mm/s off, most of all where the measured one is near zero."}, "notes": ["Spin–orbit coupling is left out, which can move the gradients at and beside Ir and Au. In our tests it moved some heavy elements' by next to nothing, and Bi's in Bi₂Se₃ by over half."], "values": {"sites": {"Au": {"isomer_shift_mm_per_s": null, "quadrupole_splitting_mm_per_s": 1.87, "Vzz_1e21_V_per_m2": 17.6, "asymmetry": 0, "Vzz_axis": "along c (towards a neighbouring Au)"}}}, "structure": {"cell": {"a": 7.356, "c": 2.937}, "sites": [["Ti", "4g", 0.1594, 0.6594, 0], ["Ir", "4h", 0.363, 0.863, 0.5], ["Au", "2b", 0, 0, 0.5]], "relaxed_in": "r²SCAN", "starting_structure": "a calculated one from the Alexandria database"}, "ground_state": {"method": "r²SCAN", "program": "dft", "energy_above_hull_meV_per_atom": 66, "magnetic_order": "none"}, "notes_on_the_results": {"notes": ["The parameters are for atoms at rest. Velocities are for the γ ray of 77.3 keV. The splitting has the sign of eQVzz, for the ground level's tabulated quadrupole moment Q of +547 mb (Stone, IAEA, INDC(NDS)-0833, 2021).", "At Au the isomer shift comes out as +1.90 mm/s.", "By Löwdin's projections in the DFT code, Au's d orbitals hold 9.65 electrons, and dxy + dx²−y² − (dxz + dyz)/2 − dz² is −0.09, with z along the axis of Vzz. These counts move charge from anions to cations, so they compare only between sites with like neighbours, and to about 0.03 electron. A positive imbalance makes Vzz more positive, but uneven p orbitals, which aren't counted, often outweigh it.", "The isomer shift is against a source in Pt, from the density at the nucleus by a straight line that is fitted to the measured shifts of 12 sites. It misses those by nearly a fifth of their range, so the shift isn't given as a value."]}, "run_times": {"this_property": ["r²SCAN single point with electric field gradients (10 atoms, 2,432 k-points): 57 s on 4 vCPUs (Intel Xeon).", "r²SCAN single point with electric field gradients on a coarser k-mesh as a check (10 atoms, 1,080 k-points): 39 s on 4 vCPUs (Intel Xeon).", "r²SCAN single point (10 atoms, 550 k-points): 53 s on 4 vCPUs (Intel Xeon).", "Together these used 9.9 vCPU-minutes."]}}